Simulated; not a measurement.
{"formula": "CsCuPuS3", "space_group": "Cmcm", "property": "Bader charges", "method": {"name": "r²SCAN+rVV10, with Bader's analysis of the density", "program": "our DFT code", "known_error": "In our tests on over 100 crystals, our DFT code's and VASP's mean charges of an element differed by 0.01 e in the median, and by about 0.3 e at most, in perchlorates, where our DFT code's match a calculation with all the electrons."}, "notes": ["A Bader charge is not an oxidation state: in a salt it's usually smaller, and in an alloy it also counts how the atoms share the space.", "Our own script averages the atoms' charges, and gives any maximum of the density on a bond between two like atoms of a non-metal or metalloid to those atoms.", "The values leave out spin–orbit coupling.", "The remaining notes are on the crystal's structure and ground state.", "A partly filled 5f shell has several states in r²SCAN, and a calculation can end in one that is up to 0.1 eV per atom above the lowest, with another gap and another ranking of the magnetic orders.", "r²SCAN puts the filled 5f levels of plutonium too high and the empty ones too low, so the real gap may be much wider than r²SCAN's.", "r²SCAN+rVV10 can choose the wrong magnetic order, or give one to a crystal that really has none."], "caution": "The crystal's structure or ground state is in some doubt; see the notes after the results.", "values": {"mean_charges_e": {"Cs": 0.82, "Cu": 0.48, "Pu": 1.9, "S": -1.07}, "mean_basin_volumes_Å3": {"Cs": 35.9, "Cu": 13.3, "Pu": 18.5, "S": 29.1}}, "structure": {"cell": {"a": 3.996, "b": 15.064, "c": 10.293}, "sites": [["Cs", "4c", 0, 0.26, 0.25], ["Cu", "4c", 0, 0.5359, 0.25], ["Pu", "4a", 0, 0, 0], ["S", "4c", 0, 0.949, 0.25], ["S", "8f", 0, 0.3865, 0.559]], "relaxed_in": "r²SCAN+rVV10", "starting_structure": "a calculated one from the Alexandria database"}, "ground_state": {"method": "r²SCAN+rVV10", "program": "our DFT code", "energy_above_hull_meV_per_atom": 0, "magnetic_order": "ferromagnetic", "kind_of_order_is_decided_in_this_method": false}, "notes_on_the_results": {"notes": ["The remaining notes are on the crystal's structure and ground state.", "The ground state's moments on plutonium are the spins alone, without the orbital moments that spin–orbit coupling brings. The real moments on plutonium, and their order, may be quite different, or they may vanish.", "The magnetic order is undecided, since the lowest states are too close to rank with confidence."]}, "run_times": {"this_property": ["Our DFT code, r²SCAN+rVV10 single point with Bader charges (12 atoms, 120 k-points, spin-polarised): 30 s on 16 vCPUs (Intel Xeon)."]}}